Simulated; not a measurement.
{"formula": "Ca2CeHfP4", "space_group": "P2/m", "property": "Bader charges", "method": {"name": "r²SCAN, with Bader's analysis of the density", "program": "our DFT code", "known_error": "In our tests on over 100 crystals, our DFT code's and VASP's mean charges of an element differed by 0.01 e in the median, and by about 0.3 e at most, in perchlorates, where our DFT code's match a calculation with all the electrons."}, "notes": ["Sites are numbered by element in the order of the structure's list, and are given only where an element's atoms differ by 0.05 e or more.", "A Bader charge is not an oxidation state: in a salt it's usually smaller, and in an alloy it also counts how the atoms share the space.", "Our own script averages the atoms' charges, and gives any maximum of the density on a bond between two like atoms of a non-metal or metalloid to those atoms.", "The values leave out spin–orbit coupling.", "The remaining notes are on the crystal's structure and ground state.", "r²SCAN leaves the 4f electron of trivalent Ce at the Fermi level, which can make an insulator a metal. A partly filled 4f shell has several states in r²SCAN, and a calculation can end in one that is up to 0.1 eV per atom above the lowest."], "caution": "The crystal's structure or ground state is in some doubt; see the notes after the results.", "structure": {"cell": {"a": 6.907, "b": 3.987, "c": 7.004, "beta": 108.99}, "sites": [["Ca", "1a", 0, 0, 0], ["Ca", "1e", 0.5, 0.5, 0], ["Ce", "1f", 0, 0.5, 0.5], ["Hf", "1g", 0.5, 0, 0.5], ["P", "2m", 0.2574, 0, 0.7286], ["P", "2n", 0.2708, 0.5, 0.2767]], "relaxed_in": "r²SCAN", "starting_structure": "a calculated one from the Alexandria database"}, "values": {"mean_charges_e": {"Ca": 1.44, "Ce": 1.7, "Hf": 1.99, "P": -1.64}, "charges_of_unlike_sites_e": {"P1": -1.61, "P2": -1.67}, "mean_basin_volumes_Å3": {"Ca": 13.7, "Ce": 19.0, "Hf": 14.0, "P": 30.5}}, "ground_state": {"method": "r²SCAN", "program": "our DFT code", "energy_above_hull_meV_per_atom": 20, "magnetic_order": "none"}, "notes_on_the_results": {"notes": ["The remaining notes are on the crystal's structure and ground state.", "In r²SCAN, a gap as narrow as this crystal's is often half the real one, or less.", "Its Ce comes out tetravalent, with no moment, which is doubtful in a compound without N, O, F or Cl: in our tests Ce was trivalent in all 30 such compounds that had a gap and a measured structure, though most of their formulas ask for that. So the real crystal, if it exists, may have moments on Ce, and then a narrower gap or none, whatever the method's usual error."]}, "run_times": {"this_property": ["Our DFT code, r²SCAN single point with Bader charges (8 atoms, 240 k-points): 44 s on 4 vCPUs (Intel Xeon)."]}}